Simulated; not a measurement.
{"formula": "Sr4Y2Cu4Fe2O15", "space_group": "Fmmm", "property": "magnetocrystalline anisotropy and orbital moments", "method": {"name": "r²SCAN with spin–orbit coupling, in the projected form, by second variation", "program": "dft", "known_error": "Our tests hardly cover such a crystal, and so don't give its error. r²SCAN has no unique form for spins that can tilt. On 60 random magnets with small cells, in the DFT code but with older PAW data and coarser k-meshes, the spin–orbit part in its multicollinear form, which we trust less, differed from the projected form's by a median of 21%, and had the other sign for 6. In the projected form, second variation came within 10% of self-consistent runs for 56 of the 58 of those that had both."}, "notes": ["These values belong to the calculated collinear order, which may well not be the real one, and another order would have others.", "In the calculated order, spins are opposed in all of the Cu–Cu pairs at 3.27 Å and in all of the Fe–Fe pairs at 3.72 Å. The real crystal's pattern can be another.", "The anisotropy is for 0 K, and includes the dipolar energy. We haven't tested the orbital moments against measurements.", "An element's sites are numbered as they come in the structure.", "The remaining notes are on the crystal's structure and ground state.", "In our tests on ten oxides and oxychlorides of divalent Cu, the gap in r²SCAN with a U missed measured ones by 0.4 eV on average, and was from 1.0 too narrow to 0.4 too wide.", "r²SCAN+U can choose the wrong magnetic order, or give one to a crystal that really has none.", "Where Cu is beyond divalent, the gap and the moments can be false: r²SCAN with a U gave both to LaCuO₃, whose films are paramagnetic metals (Wang et al., arXiv:2504.07369, 2025)."], "caution": "Some of these results are doubtful; see the notes after them.", "structure": {"cell": {"a": 7.678, "b": 7.689, "c": 22.351}, "sites": [["Sr", "16m", 0, 0.2422, 0.0925], ["Y", "8c", 0, 0.25, 0.25], ["Cu", "16n", 0.2479, 0, 0.3232], ["Fe", "8g", 0.2421, 0, 0], ["O", "4a", 0, 0, 0], ["O", "8e", 0.25, 0.25, 0], ["O", "8i", 0, 0, 0.18], ["O", "8i", 0, 0, 0.309], ["O", "16j", 0.25, 0.25, 0.1857], ["O", "16n", 0.2143, 0, 0.4206]], "relaxed_in": "r²SCAN+U (U = 3 eV on Cu and 2.5 eV on Fe)", "starting_structure": "a calculated one from the Materials Project"}, "values": {"anisotropy_constant_MJ_per_m3": 0.31, "anisotropy_energy_meV_per_magnetic_atom": 0.11, "easy_axis": "a", "hard_axis": "c", "direction_is_clear_of_the_known_error": null, "orbital_moments_μB": {"spins along a": {"Cu": 0.023, "Fe": -0.001, "O6": 0.004}, "spins along b": {"Cu": 0.023, "Fe": 0.013, "O6": 0.005}}}, "ground_state": {"method": "r²SCAN+U", "program": "dft", "energy_above_hull_meV_per_atom": 36, "magnetic_order": "antiferromagnetic"}, "notes_on_the_results": {"notes": ["These values may be far off, even in sign, since it is an insulator whose Cu has 5 of one spin's d orbitals, and 4 of the other's, over 80% full.", "Spin–orbit coupling is added to the collinear state by second variation. In r²SCAN the spin moments within atomic spheres are Cu ±0.53, Fe ±2.90, O6 ±0.10 μB. This calculation leaves out the U, so its moments and gap differ from the ground state's. The magnetic atoms are taken to be those of Cu and Fe. Without spin–orbit coupling, and on a rough k-mesh, the gap is about 0.4 eV.", "The easiest direction comes out as a. Spins along b cost 0.107 meV per magnetic atom more, and along c, the hardest, 0.276. The barrier between the first two is K = 0.311 MJ/m³, to within about 0.005 from the k-points and their smearing. In our tests on insulators semilocal functionals have missed by as much as this K, so which direction is easiest is in some doubt.", "In meV per magnetic atom, the energy along b less that along a is made of +0.107 from spin–orbit coupling in second variation and +0.000 from the dipolar fields between the atoms (without a sample's shape). Half the change in each element's spin–orbit energy is Sr +0.000, Y +0.000, Cu +0.006, Fe +0.113, O −0.011. That splits what two elements cause together equally between them, and would add up to the first part if second order were exact.", "Orbital moments are means over a site's atoms, projected on orthogonalised (Löwdin) atomic orbitals, in second variation, and positive where parallel to the atom's spin.", "The dipolar part is summed over the spin density of the run without spin–orbit coupling. It leaves out each atom's field on itself, taking an atom to be all the points that lie nearest to it. With touching spheres as the atoms, it would be +0.003 meV per magnetic atom, in place of +0.000.", "In its projected form, r²SCAN sees the spin density only along the direction that is being tested, so a tilt of the spins away from that direction has no exchange field.", "The finest k-mesh has 600 points, with a smearing of 0.05 eV. The directions are compared by their free energies at that smearing. The PAW data and the cutoff, of 594 eV, are the defaults of the DFT code."]}, "run_times": {"this_property": ["r²SCAN single point (27 atoms, 75 k-points, spin-polarised): 92 s on 8 vCPUs (Intel Xeon).", "NumPy and SciPy, dipolar sum over the spin density: 27 s on 8 vCPUs (Intel Xeon).", "r²SCAN single point with force-theorem magnetic anisotropy, continued from the converged state (27 atoms, 75 k-points, 600-point k-mesh for the non-self-consistent bands, spin-polarised): 14 min on 8 vCPUs (Intel Xeon).", "Together these used 2.1 vCPU-hours."]}}